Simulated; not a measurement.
{"formula": "Au7Zn2Al", "space_group": "P3m1", "property": "plasma frequency and Fermi velocity", "method": {"name": "r²SCAN", "program": "The DFT code and BoltzTraP2 26.3.1", "known_error": "In our tests on 28 metals, its plasma frequencies missed the measured ones by 13% in the median and were mostly too high, most of all in the magnets Fe and FeSn, at 1.7 and 2.6 times the measured."}, "notes": ["BoltzTraP2 interpolated the bands from 2234 irreducible k-points. The sums over the Fermi surface are at 300 K, without spin–orbit coupling. The plasma frequency is Drude's, unscreened. All electrons are taken to have one mean free path λ, which isn't calculated. Correlations that make electrons heavier are left out."], "caution": "The crystal's structure or ground state is in some doubt; see the notes after the results.", "structure": {"cell": {"a": 4.339, "c": 10.915}, "sites": [["Au", "1a", 0, 0, 0], ["Au", "1a", 0, 0, 0.2677], ["Au", "1a", 0, 0, 0.5342], ["Au", "1b", "1/3", "2/3", 0.147], ["Au", "1b", "1/3", "2/3", 0.6881], ["Au", "1c", "2/3", "1/3", 0.3849], ["Au", "1c", "2/3", "1/3", 0.8491], ["Zn", "1a", 0, 0, 0.7665], ["Zn", "1b", "1/3", "2/3", 0.445], ["Al", "1c", "2/3", "1/3", 0.0886]], "relaxed_in": "r²SCAN", "starting_structure": "a calculated one from the Alexandria database"}, "values": {"plasma_frequency_eV": 7.42, "rms_fermi_velocity_1e5_m_per_s": 11.0, "resistivity_times_mean_free_path_1e-16_ohm_m2": 10.2, "lowest_plasma_frequency_eV": 6.67, "highest_plasma_frequency_eV": 7.77, "resistivity_times_mean_free_path_along_best_axis_1e-16_ohm_m2": 9.53, "resistivity_times_mean_free_path_along_worst_axis_1e-16_ohm_m2": 12.0}, "ground_state": {"method": "r²SCAN", "program": "dft", "energy_above_hull_meV_per_atom": 65, "magnetic_order": "none"}, "notes_on_the_results": {"notes": ["The plasma frequency is 7.77 eV in the ab plane and 6.67 along c, with a root mean square of 7.42. On their own k-mesh, these sums have 0.31 states per eV and atom at the Fermi level.", "The resistivity times λ is 9.53 × 10⁻¹⁶ Ω m² in the ab plane and 12.0 along c, with a harmonic mean of 10.2.", "The remaining notes are on the crystal's structure and ground state.", "Another structure of this formula, one from Alexandria in space group C2/c, lies 52 meV per atom below the crystal."]}, "run_times": {"this_property": ["r²SCAN single point with band energies (10 atoms, 243 k-points, bands at 60 k-points): 47 s on 4 vCPUs (Intel Xeon).", "r²SCAN single point with band energies, 10 runs (10 atoms, 243 k-points): from 24 s (bands at 119 k-points) to 81 s (bands at 320 k-points) on 16 vCPUs (Intel Xeon), summing to 7.6 min.", "BoltzTraP2, band interpolation and Boltzmann transport, 5 runs (10 atoms, 6 bands): from 9 s (119 irreducible k-points) to 35 s (2,234 irreducible k-points) on 4 vCPUs (AMD EPYC), summing to 76 s.", "Together these used 2.2 vCPU-hours."]}}